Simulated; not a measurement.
{"formula": "SrAgAu2Ga2", "space_group": "P-3m1", "property": "Mössbauer parameters", "of": {"nucleus": "197Au"}, "method": {"name": "r²SCAN", "program": "dft", "known_error": "Those of linear gold(I) were 11 to 38% too small, and those of square-planar gold(III) up to 1.9 mm/s off, most of all where the measured one is near zero."}, "notes": ["Spin–orbit coupling is left out, which can move the gradients at and beside Au. In our tests it moved some heavy elements' by next to nothing, and Bi's in Bi₂Se₃ by over half.", "The line was fitted to shifts from −1.47 to +2.45 mm/s, so one outside that range may be further off."], "values": {"sites": {"Au": {"isomer_shift_mm_per_s": null, "quadrupole_splitting_mm_per_s": 1.05, "Vzz_1e21_V_per_m2": 9.91, "asymmetry": 0, "Vzz_axis": "along c (towards a neighbouring Ga)"}}}, "structure": {"cell": {"a": 4.471, "c": 7.327}, "sites": [["Sr", "1a", 0, 0, 0], ["Ag", "1b", 0, 0, 0.5], ["Au", "2d", "1/3", "2/3", 0.3031], ["Ga", "2d", "1/3", "2/3", 0.6899]], "relaxed_in": "r²SCAN", "starting_structure": "a calculated one from the Alexandria database"}, "ground_state": {"method": "r²SCAN", "program": "dft", "energy_above_hull_meV_per_atom": 35, "magnetic_order": "none"}, "notes_on_the_results": {"notes": ["The parameters are for atoms at rest. Velocities are for the γ ray of 77.3 keV. The splitting has the sign of eQVzz, for the ground level's tabulated quadrupole moment Q of +547 mb (Stone, IAEA, INDC(NDS)-0833, 2021).", "At Au the isomer shift comes out as +4.57 mm/s.", "By Löwdin's projections in the DFT code, Au's d orbitals hold 9.60 electrons, and dxy + dx²−y² − (dxz + dyz)/2 − dz² is −0.04, with z along the axis of Vzz. These counts move charge from anions to cations, so they compare only between sites with like neighbours, and to about 0.03 electron. A positive imbalance makes Vzz more positive, but uneven p orbitals, which aren't counted, often outweigh it.", "The isomer shift is against a source in Pt, from the density at the nucleus by a straight line that is fitted to the measured shifts of 12 sites. It misses those by nearly a fifth of their range, so the shift isn't given as a value."]}, "run_times": {"this_property": ["r²SCAN single point with electric field gradients (6 atoms, 3,564 k-points): 2.0 min on 4 vCPUs (Intel Xeon).", "r²SCAN single point with electric field gradients on a coarser k-mesh as a check (6 atoms, 1,764 k-points): 22 s on 4 vCPUs (Intel Xeon).", "r²SCAN single point (6 atoms, 847 k-points): 17 s on 4 vCPUs (AMD EPYC).", "Together these used 11 vCPU-minutes."]}}